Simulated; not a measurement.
{"formula": "Be4Te3Se", "space_group": "P-4m2", "property": "second-order optical susceptibility", "method": {"name": "r²SCAN perturbation theory to third order, for the electrons at low frequency with the ions held", "program": "The DFT code, with our own scripts for the figures over directions", "known_error": "In our tests on 17 crystals with gaps over 1.5 eV in r²SCAN, a main entry was typically 15% from the one measured with infrared light and at worst 3 times it, in NaNO₂, and small entries were far rougher."}, "notes": ["The response has local fields but no excitons, and keeps r²SCAN's own gap, which is about 2.3 eV on its k-mesh, though a mesh can miss the band edges.", "d is half of χ⁽²⁾, in Voigt's notation with x, y and z along a, b and c. Symmetry, and Kleinman's at low frequency, gives the entries that aren't listed, and all change sign in the inverted crystal.", "A powder's d is Kurtz and Perry's root mean square over orientations, which ignores phase matching. The largest d is a size, without its sign.", "The values leave out spin–orbit coupling.", "The remaining notes are on the crystal's structure and ground state.", "The gap in r²SCAN is typically 20 to 30% too narrow, by our tests.", "With spin–orbit coupling a gap in r²SCAN is usually too narrow, so it needn't be nearer the real one than the gap without."], "values": {"powder_d_pm_per_V": 4.97, "largest_d_with_pump_and_harmonic_polarised_alike_pm_per_V": 6.79, "light_polarised_for_that_d": "at θ = 55° from z and φ = 0° from x", "d_pm_per_V": {"d31": 5.88}, "refractive_indices_for_light_polarised": {"across c": 2.568, "along c": 2.569}, "miller_ratio_pm_per_V": 0.028}, "structure": {"cell": {"a": 3.92, "c": 11.049}, "sites": [["Be", "2g", 0, 0.5, 0.13], ["Be", "2g", 0, 0.5, 0.6103], ["Te", "1a", 0, 0, 0], ["Te", "2f", 0.5, 0.5, 0.2595], ["Se", "1d", 0, 0, 0.5]], "relaxed_in": "r²SCAN", "starting_structure": "a calculated one, made by putting other elements into a structure from the Materials Project or the Crystallography Open Database and relaxing it with the learned potential PET-OMat"}, "ground_state": {"method": "r²SCAN", "program": "dft", "energy_above_hull_meV_per_atom": 28, "magnetic_order": "none"}, "notes_on_the_results": {"notes": ["Miller's ratio is the powder's d over the cube of the mean linear susceptibility. The run bounds its own numerical error at 0.01 pm/V in an entry of d."]}, "run_times": {"this_property": ["r²SCAN DFPT Raman tensors and χ⁽²⁾ with their ground state (8 atoms, 72 k-points, 400-point k-mesh for the density and further k-points of its own for the field's response): 66 s on 16 vCPUs (AMD EPYC)."]}}